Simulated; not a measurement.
{"formula": "RhF4", "space_group": "Cmmm", "property": "magnetic ordering temperature, exchange couplings and magnons", "method": {"name": "r²SCAN+rVV10 fit to collinear orders' energies, with a classical Monte Carlo", "program": "The DFT code and UppASD 6.0.2", "known_error": "On insulators in our tests, it came within a quarter of the measured ordering temperature for 8 of 17, and was mostly too high."}, "notes": ["These values belong to the calculated collinear order, which may well not be the real one, and another order would have others.", "The couplings are from the energies of collinear orders, with the relaxed crystal held. 20 runs were made, in cells of up to 20 atoms. The k-meshes have 72 to 180 points.", "The magnons are from linear spin-wave theory without anisotropy.", "The Curie–Weiss temperature is much rougher than an ordering temperature, and can have the wrong sign where couplings compete.", "A coupling's neighbours are the number of such pairs that an atom of its first site has, on average.", "With the same couplings, quantum spins S would have mean-field and Curie–Weiss temperatures (S + 1)/S times as large as these classical ones.", "The remaining notes are on the crystal's structure and ground state.", "Without a U, the gap in r²SCAN+rVV10 of a compound with moments on an open d shell can be several times too narrow.", "r²SCAN+rVV10 can choose the wrong magnetic order, or give one to a crystal that really has none."], "caution": "Some of these results are doubtful; see the notes after them.", "values": {"neel_temperature_K": 15, "mean_field_temperature_K": 31, "curie_weiss_temperature_K": -6.2, "model_keeps_the_order": true, "magnon_bandwidth_meV": 22, "fastest_magnon_speed_km_per_s": 4.5, "slowest_magnon_speed_km_per_s": 2.5, "mean_spins_with_what_they_induce_μB": {"Rh": 1.0}, "chief_couplings": [{"pair": "Rh–Rh", "distance_Å": 3.06, "neighbours": 2, "spins": "opposed", "J_meV": -3.33}, {"pair": "Rh–Rh", "distance_Å": 4.53, "neighbours": 4, "spins": "parallel", "J_meV": 0.75}, {"pair": "Rh–Rh", "distance_Å": 5.47, "neighbours": 8, "spins": "opposed", "J_meV": 0.23}, {"pair": "Rh–Rh", "distance_Å": 5.71, "neighbours": 2, "spins": "parallel", "J_meV": 0.11}]}, "structure": {"cell": {"a": 5.705, "b": 7.029, "c": 3.063}, "sites": [["Rh", "2a", 0, 0, 0], ["F", "4h", 0.2175, 0, 0.5], ["F", "4i", 0, 0.2644, 0]], "relaxed_in": "r²SCAN+rVV10", "starting_structure": "a calculated one from the Open Quantum Materials Database"}, "ground_state": {"method": "r²SCAN+rVV10", "program": "dft", "energy_above_hull_meV_per_atom": 63, "magnetic_order": "antiferromagnetic"}, "notes_on_the_results": {"notes": ["They are fitted to E = −Σ J e·e over pairs of unit vectors, so a positive J favours parallel spins. There are 7 couplings, out to 7.0 Å, which take in those of longer bonds. Of the couplings, 3 are too small to tell from none, and taken as none. The fit misses the energies by 0.13 meV per spin, where those energies span 9.6 meV per spin. So large a misfit could hide weak couplings that matter, so the results are rough.", "All of one atom's couplings add up to: Rh +8.02 meV. In such a sum each counts as positive where it favours this order. In the model, parallel spins lie 4.8 meV per spin above this order, with the structure held.", "In the model this order is stable against every small turn, so no spiral, canting or other order lies lower.", "The remaining notes are on the crystal's structure and ground state.", "The crystal lies 63 meV per atom above another structure of this formula, one built by analogy with a form of IrF₄, in space group Fdd2.", "The ground state leaves out spin–orbit coupling, which is strong on Rh, and can change or remove the moments, and with them the order and any gap."]}, "run_times": {"this_property": ["r²SCAN+rVV10 single point, 6 runs (10 atoms, spin-polarised): from 9 s (144 k-points) to 16 s (168 k-points) on 4 vCPUs (Intel Xeon), summing to 72 s.", "r²SCAN+rVV10 single point, 14 runs (spin-polarised): from 5 s (10 atoms, 180 k-points) to 12 s (20 atoms, 72 k-points) on 16 vCPUs (Intel Xeon), summing to 2.0 min.", "UppASD, classical Heisenberg Monte Carlo temperature scan with the model's ground state and spin waves (2 spins and 16 couplings per cell, supercells of some thousands of spins): 19 s on 16 vCPUs (AMD EPYC).", "Together these used 42 vCPU-minutes."]}}